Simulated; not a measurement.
{"formula": "AgSnTe3", "space_group": "C2/m", "property": "band gap", "method": {"name": "HSE06, without phonons or spin–orbit coupling, but for the values that name the coupling", "program": "dft", "known_error": "In our tests HSE06 closed several narrow gaps, of up to 0.3 eV, and an optical one of 0.75 eV. A zero can also be false where the real crystal has a lower symmetry."}, "notes": ["The calculation keeps the crystal's symmetry, so it could miss a gap that needs orbitals or charges to order, or atoms to pair.", "The remaining notes are on the crystal's structure and ground state.", "r²SCAN+rVV10 puts Cu's and Ag's filled d levels too high, so such a compound's gap is typically 0.6 to 1.1 eV too narrow, and can close."], "values": {"band_gap_eV": 0.0, "band_gap_with_spin_orbit_eV": 0.0}, "structure": {"cell": {"a": 19.724, "b": 4.407, "c": 7.307, "beta": 94.06}, "sites": [["Ag", "4i", 0.2173, 0, 0.4151], ["Sn", "4i", 0.3944, 0, 0.1507], ["Te", "4i", 0.0002, 0, 0.8087], ["Te", "4i", 0.1988, 0, 0.0228], ["Te", "4i", 0.3641, 0, 0.5199]], "relaxed_in": "r²SCAN+rVV10", "starting_structure": "a calculated one from the Alexandria database"}, "ground_state": {"method": "r²SCAN+rVV10", "program": "dft", "energy_above_hull_meV_per_atom": 93, "band_gap_eV": 0.0, "band_gap_with_spin_orbit_eV": 0.0, "magnetic_order": "none"}, "notes_on_the_results": {"notes": ["The valence and conduction bands overlap, by at least 0.16 eV.", "When HSE06 is made self-consistent with spin–orbit coupling, any gap is still under 0.05 eV."]}, "run_times": {"this_property": ["HSE06 single point with band energies (10 atoms, 48 k-points, bands at 9 k-points): 28 s on 16 vCPUs (AMD EPYC).", "HSE06 single point (10 atoms, 48 k-points): 33 s on 16 vCPUs (Intel Xeon).", "HSE06+SOC single point with band energies (10 atoms, 48 k-points, bands at 1 k-point): 5.4 min on 32 vCPUs (Intel Xeon).", "Together these used 3.2 vCPU-hours."]}}